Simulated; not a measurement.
{"formula": "Ba3Er2P4S16", "space_group": "Pbcn", "property": "relaxed structure and ground state", "method": {"name": "rev-vdW-DF2", "program": "VASP 6.6.1", "in_general": "The crystal is relaxed with density functional theory in VASP, a plane-wave PAW code, using rev-vdW-DF2, a nonlocal van der Waals functional, with spin. DFT starts from a learned potential's guess (PET-MAD or PET-OMat) where that lies near the starting structure, and from the starting structure too where the guess goes far. A few collinear magnetic orders are tried wherever a moment survives, and the relaxation keeps the starting symmetry unless such an order lowers it. All this is at 0 K, for perfectly ordered crystals, without zero-point energy, spin–orbit coupling or a Hubbard U. VASP gives the energies, forces and stresses, and our own optimiser moves the atoms and the cell, with the stress corrected for the finite cutoff.", "caveats": ["Holding 4f in the core can leave false steps in formation energy against La and Lu, which keep it in the valence. We haven't measured them in rev-vdW-DF2. A frozen 4f shell overstates the lanthanides' contraction. In our r²SCAN tests against measured cells, insulators' volumes were typically 2% too large with Pr or Nd and 1 to 2% too small with Dy to Tm, against 0.5% too large with Y, La or Lu.", "Our PAW files hold the 4f electrons of Er in the core, as those of a trivalent ion, so its 4f moments and levels are left out unless a method treats that shell by name."]}, "notes": ["Er is calculated as trivalent, with its 4f electrons held in the core, so their moment and levels are left out.", "Holding 4f in the core can leave false steps in formation energy against La and Lu, which keep it in the valence. We haven't measured them in rev-vdW-DF2. A frozen 4f shell overstates the lanthanides' contraction. In our r²SCAN tests against measured cells, insulators' volumes were typically 2% too large with Pr or Nd and 1 to 2% too small with Dy to Tm, against 0.5% too large with Y, La or Lu."], "structure": {"cell": {"a": 19.02, "b": 10.211, "c": 12.555}, "sites": [["Ba", "4c", 0, 0.1187, 0.25], ["Ba", "8d", 0.2277, 0.2141, 0.6135], ["Er", "8d", 0.0737, 0.371, 0.8878], ["P", "8d", 0.1028, 0.4946, 0.1401], ["P", "8d", 0.1308, 0.059, 0.9532], ["S", "8d", 0.0145, 0.3865, 0.0984], ["S", "8d", 0.0304, 0.1192, 0.9156], ["S", "8d", 0.0685, 0.3173, 0.6704], ["S", "8d", 0.1467, 0.0671, 0.1173], ["S", "8d", 0.1499, 0.1229, 0.3953], ["S", "8d", 0.1529, 0.4331, 0.2725], ["S", "8d", 0.1693, 0.4959, 0.5129], ["S", "8d", 0.1927, 0.2076, 0.8871]], "relaxed_in": "rev-vdW-DF2", "starting_structure": "a measured one from the Crystallography Open Database", "before_relaxation": {"space_group": "Pbcn", "cell": {"a": 19.078, "b": 10.241, "c": 12.568}, "sites": [["Ba", "4c", 0, 0.1194, 0.25], ["Ba", "8d", 0.2274, 0.2111, 0.6118], ["Er", "8d", 0.0734, 0.3715, 0.8872], ["P", "8d", 0.1023, 0.4947, 0.1401], ["P", "8d", 0.1311, 0.062, 0.9516], ["S", "8d", 0.0155, 0.3874, 0.0987], ["S", "8d", 0.0315, 0.1196, 0.9151], ["S", "8d", 0.0689, 0.3196, 0.6696], ["S", "8d", 0.1469, 0.0697, 0.1135], ["S", "8d", 0.15, 0.1176, 0.3943], ["S", "8d", 0.1518, 0.4326, 0.2702], ["S", "8d", 0.1676, 0.4948, 0.5137], ["S", "8d", 0.192, 0.2083, 0.8853]]}}, "values": {"volume_Å3_per_atom": 24.38, "density_g_per_cm3": 3.77, "formation_energy_eV_per_atom": -1.245, "band_gap_eV": 2.24, "least_direct_gap_eV": 2.25, "magnetic_order_without_4f_moments": "none"}, "measured": ["The calculation began from the structure of COD 4000671 (Klawitter et al., Chemistry of Materials, 2005, doi:10.1021/cm051860n)."], "notes_on_the_results": {"notes": ["Relaxed Ba₃Er₂P₄S₁₆: space group Pbcn, 100 atoms in the primitive cell, 24.38 Å³ per atom, 3.77 g/cm³", "Neighbours: Ba1 has 8 S at 3.25 to 3.39 Å [distorted BaS₈ cube]. Ba2 has 9 S at 3.22 to 3.50 Å. Er has 8 S at 2.72 to 3.00 Å. P1 and P2 have 4 S at 2.02 to 2.09 Å. S1 and S3 have 1 P at 2.06 to 2.08 Å, 2 Er at 2.79 to 3.00 Å and 1 Ba at 3.28 to 3.34 Å. S2 and S6 have 1 P at 2.02 to 2.06 Å, 1 Er at 2.72 to 2.89 Å and 1 Ba at 3.25 to 3.38 Å. S4 has 1 P at 2.08 Å and 3 Ba (1 at 3.26, 1 at 3.27 and 1 at 3.29 Å). S5 has 1 P at 2.03 Å and 2 Ba at 3.25 and 3.39 Å. S7 and S8 have 1 P at 2.04 to 2.09 Å, 1 Er at 2.76 to 2.81 Å and 2 Ba at 3.22 to 3.50 Å. The shortest Ba–P distance is 3.82 Å.", "Formation energy: −1.245 eV per atom, from bcc Ba (space group Im-3m), hcp Er (space group P6_3/mmc), black P (space group Cmce; measured enthalpies usually start from red P or else from white P, which lies higher) and orthorhombic S₈ (space group Fddd).", "Magnetism: no moments survive from a start with parallel spins. Er's 4f moment is left out, since its 4f electrons are held in the core.", "Band gap (rev-vdW-DF2): 2.24 eV, indirect, from Γ to a point near k = (0.03, 0.27, 0.22). At their nearest, the two edges' k-points lie 0.20 Å⁻¹ apart. The least direct gap is 2.25 eV, at a point near k = (0, 0, 0.17). Here k is in the reciprocal axes of the conventional cell."]}, "run_times": {"this_calculation": ["The learned potential PET-OMat, first guess at the structure, which DFT may not use (100 atoms): 16 s on 4 vCPUs (AMD EPYC).", "VASP, rev-vdW-DF2 single point, 2 runs (100 atoms): 24 min (4 k-points, spin-polarised, light settings) and 40 min (12 k-points) on 32 vCPUs.", "The learned potential PET-OMat, finite-difference Hessian to precondition DFT's relaxation (100 atoms): 37 s on 4 vCPUs (AMD EPYC).", "VASP, rev-vdW-DF2 relaxation (100 atoms, 4 k-points, 4 steps): 66 min on 32 vCPUs (AMD EPYC).", "VASP, rev-vdW-DF2 single point with band energies (100 atoms, 4 k-points, bands at 65 k-points): 4.6 h on 32 vCPUs (Intel Xeon).", "Together these used 217 vCPU-hours."]}}